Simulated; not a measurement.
{"formula": "HfOS", "space_group": "P2_13", "property": "quasiparticle band gap", "method": {"name": "G₀W₀ from r²SCAN, without phonons or spin–orbit coupling, but for the values that name the coupling", "program": "dft", "known_error": "In our tests on 47 oxides of early transition metals, G₀W₀ from r²SCAN was nearly always too wide: by 0.3 eV on average against ten band gaps, and by 1.2 against 37 edges of absorption. With Ti, V or Cr that is probably partly because our basis is incomplete."}, "notes": ["For the gap with spin–orbit coupling, each band edge is moved as the coupling moves it in r²SCAN.", "Excitons absorb light below this gap: by some tens of meV in a covalent semiconductor, by up to several tenths of an eV in an oxide, and by 1 to 4 eV where molecular ions or separate groups, such as NO₂⁻ or VO₄³⁻, hold them.", "The DFT code gives the quasiparticle levels, and our own scripts extrapolate them in plane waves and k-points and interpolate them onto a denser mesh of k-points.", "Coordinates of k are in the reciprocal axes of the conventional cell."], "caution": "The crystal's structure or ground state is in some doubt; see the notes after the results.", "structure": {"cell": {"a": 5.681}, "sites": [["Hf", "4a", 0.32, 0.32, 0.32], ["O", "4a", 0.9048, 0.9048, 0.9048], ["S", "4a", 0.5812, 0.5812, 0.5812]], "relaxed_in": "r²SCAN", "starting_structure": "a calculated one from the Materials Project"}, "values": {"band_gap_eV": 4.37, "gap_type": "indirect", "valence_top_at": "Γ", "conduction_bottom_at": "near k = (0.4, 0.4, 0.4)", "least_direct_gap_eV": 5.11, "least_direct_gap_at": "near k = (0.4, 0.4, 0.4)", "numerical_error_eV": 0.06, "quasiparticle_weight_at_valence_top": 0.79, "quasiparticle_weight_at_conduction_bottom": 0.81, "gap_between_the_same_states_in_r²SCAN_eV": 3.29, "gap_between_the_same_states_with_bare_exchange_eV": 11.2, "band_gap_with_spin_orbit_eV": 4.26, "least_direct_gap_with_spin_orbit_eV": 5.04}, "ground_state": {"method": "r²SCAN", "program": "dft", "energy_above_hull_meV_per_atom": 0, "band_gap_eV": 3.29, "band_gap_with_spin_orbit_eV": 3.18, "magnetic_order": "none"}, "notes_on_the_results": {"notes": ["On 32 k-points, with the screening and the empty bands cut off at 100 eV, G₀W₀'s gap is an unconverged 4.24 eV. Extrapolating the mesh, from 16 and 32 points, changes that by 0.00 eV. Extrapolating the basis, by runs with harder PAW files and cutoffs of up to 260 eV on a coarser mesh, and by a remainder that is fitted to higher cutoffs in small cells, changes it by +0.13 eV. An edge lies between the mesh's points, where the correction is interpolated. The numerical error is about ±0.06 eV, mostly from the basis.", "The remaining notes are on the crystal's structure and ground state.", "Learned potentials relaxed some other structures of this formula and put them higher, and DFT didn't calculate them, so one may still be lower."]}, "run_times": {"this_property": ["G₀W₀@r²SCAN quasiparticle energies with their ground state, 6 runs (12 atoms): from 7 s (2 k-points, 492 bands, 100 eV screening cutoff) to 63 s (32 k-points, 492 bands, 100 eV screening cutoff) on 4 vCPUs (AMD EPYC), summing to 3.1 min.", "r²SCAN single point with band energies, 2 runs (12 atoms, 54 k-points): 7 s (bands at 3 k-points) and 7 s (bands at 1 k-point) on 4 vCPUs (AMD EPYC).", "r²SCAN+SOC single point with band energies (12 atoms, 54 k-points, with a search for the band edges over many further k-points): 12 s on 16 vCPUs (AMD EPYC).", "Together these used 17 vCPU-minutes."]}}